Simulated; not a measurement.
{"formula": "TaSb3S8", "space_group": "R-3m", "property": "orbital make-up of the electronic states", "method": {"name": "r²SCAN+rVV10, with Löwdin's projections of the states", "program": "our DFT code", "known_error": "In our tests on 61 crystals, our DFT code and VASP agreed within 0.05 eV on a centre and 1 point on a share nine times in ten, but another choice of orbitals often changes a share by 10 to 60% of itself, and typically moves a centre by 0.1 eV, or by 0.3 for an early metal's d and 0.7 for a metal's p."}, "notes": ["Our DFT code projects the states on free atoms' orbitals, made orthogonal by Löwdin's method, and our own script averages over energy, so counts and shares are approximate.", "A shell's centre is the mean energy of the middle 80% of its filled states, over all its element's atoms, and its marks are the means around their 10% and 90% points. Its count includes its share of the bonds, so a formally empty shell has one too.", "Energies are from the Fermi level, and states are counted down to −17 eV. A shell may have gaps between its marks, so its centre is a mean and needn't be a level. Weight in a distant band can pull a mark far out, and the centre too.", "Densities of states are of both spins, and are converged to about 5%, except beside narrow peaks and in dips. Those at the Fermi level are averaged over about 0.1 eV, so beside a steep edge they take in its tail.", "The rest of the states lies in shells that aren't named, such as most elements' outer s, or in no orbital, as between the atoms. Most metals' empty p shells aren't projected on, so their neighbours' counts and shares take in part of that weight.", "These states are calculated without spin–orbit coupling, which would split Sb 5p and Ta 5d."], "structure": {"cell": {"a": 7.429, "c": 17.785}, "sites": [["Ta", "3a", 0, 0, 0], ["Sb", "9e", 0.5, 0, 0], ["S", "6c", 0, 0, 0.2465], ["S", "18h", 0.1561, 0.8439, 0.0798]], "relaxed_in": "r²SCAN+rVV10", "starting_structure": "a calculated one from the Alexandria database"}, "values": {"filled_shells": {"Ta 5d": {"electrons_per_atom": 3.6, "centre_eV": null, "lower_mark_eV": null, "upper_mark_eV": -0.5}, "Sb 5s": {"electrons_per_atom": 1.7, "centre_eV": -9.15, "lower_mark_eV": -14.7, "upper_mark_eV": -1.2}, "Sb 5p": {"electrons_per_atom": 2.3, "centre_eV": null, "lower_mark_eV": null, "upper_mark_eV": -3.0}, "S 3p": {"electrons_per_atom": 4.5, "centre_eV": -3.25, "lower_mark_eV": -6.1, "upper_mark_eV": -1.4}}, "states_at_the_fermi_level_per_eV_per_atom": 0.37, "mean_states_per_eV_per_atom_in_ranges_from_the_fermi_level": {"−1.5 to 0 eV": 0.3, "−0.3 to 0 eV": 0.28, "0 to 0.3 eV": 0.4, "0 to 1.5 eV": 0.2}, "shares_at_the_fermi_level_percent": {"S 3p": 56, "Sb 5s": 20, "Ta 5d": 18, "Sb 5p": 3, "the rest": 3}, "states_at_the_fermi_level_per_eV_per_atom_of_its_element": {"Ta 5d": 0.8, "Sb 5s": 0.3, "Sb 5p": 0.046, "S 3p": 0.31}}, "ground_state": {"method": "r²SCAN+rVV10", "program": "our DFT code", "energy_above_hull_meV_per_atom": 50, "magnetic_order": "none"}, "notes_on_the_results": {"notes": ["Part of Ta 5d lies far down, among the s bands, which pull its lower mark down to −10.9 eV, and can pull its centre too, which comes out at −3.85 eV, so neither is given as a value.", "Part of Sb 5p lies far down, among the s bands, which pull its lower mark down to −13.6 eV, and can pull its centre too, which comes out at −6.13 eV, so neither is given as a value.", "Within 1.5 eV of the Fermi level the density of states, per eV and atom and averaged over about 0.1 eV, is highest (0.46) at +1.30 eV. Unaveraged, it is under 0.002, as in a gap or a very light band, from about +0.54 to +1.14 eV."]}, "run_times": {"this_property": ["Our DFT code, r²SCAN+rVV10 single point with density of states (12 atoms, 6×6×6 k-mesh, 11×11×11 k-mesh for the density of states): 27 s on 16 vCPUs (AMD EPYC)."]}}